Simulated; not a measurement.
{"formula": "Ag2AlF5", "space_group": "Immm", "property": "refractive index and optical absorption", "method": {"name": "r²SCAN by independent particles, moved to HSE06's gap, without excitons, local fields, phonons or spin–orbit coupling", "program": "dft", "known_error": "In our tests on 54 crystals with direct gaps over 1.2 eV, it missed the refractive index measured below the gap by 3% on average, while Abbe numbers were about a quarter too high, and absorption near the edge was often only half the measured."}, "notes": ["The onsets share the error of HSE06's gap. In our tests on 80 compounds of Cu or Ag, HSE06 missed the measured gap by 0.35 eV on average, and was usually too narrow.", "The remaining notes are on the crystal's structure and ground state.", "r²SCAN puts Cu's and Ag's filled d levels too high, so such a compound's gap is typically 1 to 2 eV too narrow, and can close."], "structure": {"cell": {"a": 3.689, "b": 5.639, "c": 9.931}, "sites": [["Ag", "4i", 0, 0, 0.3527], ["Al", "2a", 0, 0, 0], ["F", "2b", 0, 0.5, 0.5], ["F", "8l", 0, 0.2247, 0.128]], "relaxed_in": "r²SCAN", "starting_structure": "a calculated one from the Alexandria database"}, "values": {"refractive_index_at_long_wavelengths": 1.59, "electronic_permittivity": 2.54, "refractive_index_at_589_nm": 1.61, "refractive_index_at_589_nm_by_polarisation": {"along a": 1.58, "along b": 1.59, "along c": 1.66}, "birefringence_at_long_wavelengths": 0.066, "birefringence_at_589_nm": 0.075, "abbe_number": 48, "onset_of_direct_absorption_at_1_per_μm_eV": 4.4, "onset_above_band_gap_eV": 0.86, "onset_of_direct_absorption_at_10_per_μm_eV": 5.44, "direct_absorption_at_589_nm_per_μm": 0, "efficiency_of_an_ideal_solar_cell_0.5_μm_thick_by_direct_absorption_percent": 0.1}, "ground_state": {"method": "r²SCAN", "program": "dft", "energy_above_hull_meV_per_atom": 0, "magnetic_order": "none"}, "notes_on_the_results": {"notes": ["Every transition is moved up by 1.55 eV, which makes the least direct gap 3.62 eV, as in HSE06. The band gap in HSE06 is 3.54 eV, and without phonons nothing is absorbed between the two.", "The transition across r²SCAN's least direct gap, at Γ, is forbidden or nearly so: its Kane energy 2|p|²/m is under 0.01 eV. No transition at that point up to 3.0 eV higher has a mean Kane energy of 1 eV.", "Direct absorption that is under 1 per μm, but can still matter in a thick piece, begins at the least direct gap of 3.62 eV.", "Some polarisation reaches 1 per μm at 4.25 eV, and at 4.45 eV all of them do, a spread of 0.21 eV. By axis, it is first reached at 4.40 eV along a, 4.25 eV along b and 4.45 eV along c.", "Up to 11 eV, the mean ε₂, smoothed, has peaks of 0.69 at 6.6 eV and 1.4 at 8.9 eV."]}, "run_times": {"this_property": ["HSE06 single point (8 atoms, 96 k-points): 8 s on 16 vCPUs (AMD EPYC).", "r²SCAN single point with independent-particle optics, 2 runs (8 atoms, 160 k-points): 7 s (1 k-point for the optics, 12 empty bands) and 83 s (24 empty bands) on 4 vCPUs (AMD EPYC).", "Together these used 8.1 vCPU-minutes."]}}